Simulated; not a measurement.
{"series": "Capture at the (0/-1) level of Ga on a group-IV site, in several hosts", "what_changes": "the host", "about": "These values are gathered from the members' own records, and the series may have further members that aren't given here. A pair of members is compared in the methods that have both. The methods disagree on it if two put it in opposite orders, each by more than any stated margin, and it's otherwise too close to tell if one is within that margin. Signs are counted likewise. A percentage is null where the mean size is within the margin. Agreement between methods doesn't show that they're right.", "quantities": [{"quantity": "the level above the valence band, in eV", "methods_and_checks": ["DFT, in supercells of 120 to 224 sites, with the screened hybrid HSE06, r²SCAN with 1/ε∞ of exact exchange (DD-r²SCAN), the middle-range hybrid HISS and plain r²SCAN. Each has its own band edges and its own curves, along the line between the two charges' minima. A small v is a vacancy. HSE06's levels passed their lab check, missing 55 measured ones, mostly in Si, Ge and GaN, by 0.13 eV on average (10% of the gap), while HISS's and r²SCAN's failed it. HSE06's differences within a host missed by 0.14 eV, nearly their own mean size, its only three in oxides were about 0.4 eV too shallow, and no gate oxide or silicon nitride was checked."], "members": [{"member": "Ga_Si in 3C-SiC", "HSE06": 0.29, "DD-r²SCAN": 0.43, "HISS": 0.47}, {"member": "Ga_Si in 4H-SiC", "note": "It lies on the hexagonal site of Si.", "HSE06": 0.21, "DD-r²SCAN": 0.35, "HISS": 0.37}, {"member": "Ga_C in diamond", "note": "Its own record has further notes.", "HSE06": 1.0, "DD-r²SCAN": 1.13, "HISS": 1.2, "r²SCAN": 0.66}], "agreement": {"margin": 0.03, "all methods": {"on_each_member's_sign": {"agree": 3, "disagree": 0}, "on_each_pair's_order": {"agree": 3, "disagree": 0}}, "DD-r²SCAN against HSE06": {"on_each_member's_sign": {"agree": 3, "disagree": 0}, "on_each_pair's_order": {"agree": 3, "disagree": 0}, "mean_difference": 0.137, "mean_absolute_difference_as_percent_of_the_mean_size": 27.3, "mean_absolute_difference_in_changes_between_members_as_percent_of_their_mean_size": 1.3}, "HISS against HSE06": {"on_each_member's_sign": {"agree": 3, "disagree": 0}, "on_each_pair's_order": {"agree": 3, "disagree": 0}, "mean_difference": 0.18, "mean_absolute_difference_as_percent_of_the_mean_size": 36.0, "mean_absolute_difference_in_changes_between_members_as_percent_of_their_mean_size": 5.1}}}, {"quantity": "the mean of the two charges' relaxation energies, in eV", "methods_and_checks": ["DFT, in supercells of 120 to 224 sites, with the screened hybrid HSE06, r²SCAN with 1/ε∞ of exact exchange (DD-r²SCAN), the middle-range hybrid HISS and plain r²SCAN. Each has its own band edges and its own curves, along the line between the two charges' minima. A small v is a vacancy. These missed their lab check: 20 in HSE06, mostly in GaN, were too large by 0.17 eV on average (53% of their mean), as an offset and not a factor, though changes within a host were good to 28%."], "members": [{"member": "Ga_Si in 3C-SiC", "note": "HSE06's, DD-r²SCAN's and HISS's rest on an extended curve.", "HSE06": 0.29, "DD-r²SCAN": 0.32, "HISS": 0.48}, {"member": "Ga_Si in 4H-SiC", "note": "It lies on the hexagonal site of Si. HSE06's, DD-r²SCAN's and HISS's rest on an extended curve.", "HSE06": 0.24, "DD-r²SCAN": 0.27, "HISS": 0.46}, {"member": "Ga_C in diamond", "note": "Its own record has further notes. r²SCAN's rests on an extended curve.", "HSE06": 0.23, "DD-r²SCAN": 0.24, "HISS": 0.29}]}, {"quantity": "the classical barrier to capturing a hole, in eV, where the level is in the gap and the curves give one under 2.5"}]}